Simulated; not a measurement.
{"formula": "Ag2WO4", "space_group": "Pnnm", "property": "relaxed structure and ground state", "method": {"name": "LAK", "program": "VASP 6.6.1", "in_general": "The crystal is relaxed with density functional theory in VASP, a plane-wave PAW code, using LAK, a meta-GGA functional, with spin. DFT starts from a learned potential's guess (PET-MAD or PET-OMat) where that lies near the starting structure, and from the starting structure too where the guess goes far. A few collinear magnetic orders are tried wherever a moment survives, and the relaxation keeps the starting symmetry unless such an order lowers it. All this is at 0 K, for perfectly ordered crystals, without zero-point energy, spin–orbit coupling, a Hubbard U or long-range dispersion forces. VASP gives the energies, forces and stresses, and our own optimiser moves the atoms and the cell, with the stress corrected for the finite cutoff."}, "caution": "Some of these results are doubtful; see the notes after them.", "values": {"volume_Å3_per_atom": 14.51, "density_g_per_cm3": 7.58, "formation_energy_eV_per_atom": -1.578, "band_gap_eV": 2.35, "least_direct_gap_eV": 2.35, "magnetic_order": "none"}, "structure": {"cell": {"a": 6.035, "b": 10.616, "c": 12.682}, "sites": [["Ag", "2a", 0, 0, 0], ["Ag", "2c", 0, 0.5, 0], ["Ag", "4e", 0, 0, 0.3087], ["Ag", "8h", 0.0043, 0.246, 0.1693], ["W", "4f", 0, 0.5, 0.3579], ["W", "4g", 0.4993, 0.2612, 0], ["O", "4g", 0.2616, 0.3638, 0], ["O", "4g", 0.3442, 0.913, 0], ["O", "8h", 0.1615, 0.1808, 0.3912], ["O", "8h", 0.181, 0.6409, 0.3924], ["O", "8h", 0.187, 0.4213, 0.2709]], "relaxed_in": "LAK", "starting_structure": "a calculated one from the Materials Project", "before_relaxation": {"space_group": "Pnn2", "cell": {"a": 5.95, "b": 11.164, "c": 12.305}, "sites": [["Ag", "2a", 0, 0, 0], ["Ag", "2a", 0, 0, 0.3267], ["Ag", "2a", 0, 0, 0.6621], ["Ag", "2b", 0, 0.5, 0.3111], ["Ag", "4c", 0.0132, 0.2458, 0.1433], ["Ag", "4c", 0.0204, 0.2378, 0.4981], ["W", "2b", 0, 0.5, 0.6748], ["W", "2b", 0, 0.5, 0.964], ["W", "4c", 0.0359, 0.2494, 0.8216], ["O", "4c", 0.1276, 0.8109, 0.9366], ["O", "4c", 0.1354, 0.8114, 0.7086], ["O", "4c", 0.1497, 0.5872, 0.8205], ["O", "4c", 0.1858, 0.5795, 0.5821], ["O", "4c", 0.1921, 0.5751, 0.0567], ["O", "4c", 0.1985, 0.3666, 0.709], ["O", "4c", 0.2005, 0.3657, 0.9319], ["O", "4c", 0.2111, 0.6539, 0.3179]]}}, "notes_on_the_results": {"notes": ["Relaxed Ag₂WO₄: space group Pnnm, 56 atoms in the primitive cell, 14.51 Å³ per atom, 7.58 g/cm³", "The crystal began in space group Pnn2 with 56 atoms in the primitive cell, and ended within 0.03 Å of this higher symmetry.", "Neighbours: Ag1 has 6 O (2 at 2.27 and 4 at 2.79 Å, the nearest two 180° apart). Ag2 has 2 O at 2.14 Å (180° apart) [4 more O at 3.12 Å]. Ag3 has 4 O (2 at 2.30 and 2 at 2.39 Å) and 2 Ag at 3.15 Å [AgO₄, with angles of 99, 104 and 128°]. Ag4 has 6 O at 2.34 to 3.05 Å and 1 Ag at 3.15 Å [1 more O at 3.27 Å]. W1 has 6 O (2 at 1.79, 2 at 1.90 and 2 at 2.23 Å) [WO₆ octahedron, uneven bonds, angles 72 to 104°]. W2 has 6 O (3 at 1.80, 1 at 2.08 and 2 at 2.16 Å) [WO₆ octahedron, uneven bonds, angles 73 to 103°]. O1 has 1 W at 1.80 Å and 3 Ag (1 at 2.14 and 2 at 2.93 Å). O2 has 3 W (1 at 2.08 and 2 at 2.23 Å) and 1 Ag at 2.27 Å. O3 has 1 W at 1.80 Å and 2 Ag at 2.34 and 2.39 Å. O4 has 2 W at 1.90 and 2.16 Å and 2 Ag at 2.34 and 2.79 Å. O5 has 1 W at 1.79 Å and 3 Ag (1 at 2.30, 1 at 2.52 and 1 at 2.72 Å). The shortest W–W distance is 3.31 Å and Ag–W 3.51 Å.", "DFT ends in this structure from a learned potential's guess. From the starting structure it ends in a similar one, which isn't clearly lower.", "Formation energy: −1.578 eV per atom, from fcc Ag (space group Fm-3m), bcc W (space group Im-3m) and O₂ molecules.", "Magnetism: no moments survive from a start with parallel spins.", "Band gap (LAK): 2.35 eV, direct, at Γ."]}, "run_times": {"this_calculation": ["The learned potential PET-MAD, first guess at the structure, which DFT may not use (56 atoms): 23 s on 4 vCPUs (Intel Xeon).", "VASP, LAK single point, 2 runs (56 atoms, 12 k-points, spin-polarised, light settings): 90 min to 2.2 h each on 16 vCPUs (AMD EPYC).", "The learned potential PET-OMat, finite-difference Hessian to precondition DFT's relaxation, 5 runs (56 atoms): 16 to 21 s each on 4 vCPUs, summing to 90 s.", "VASP, LAK relaxation, 3 runs (56 atoms): from 44 min (4 k-points, 8 steps) to 2.7 h (12 k-points, 13 steps) on 16 vCPUs (AMD EPYC), summing to 6.1 h.", "VASP, LAK relaxation, 2 runs (56 atoms, 45 k-points): 51 min (4 steps) and 1.8 h (7 steps) on 32 vCPUs (AMD EPYC).", "VASP, LAK single point with band energies (56 atoms, 12 k-points, bands at 40 k-points): 84 min on 16 vCPUs (AMD EPYC).", "Together these used 263 vCPU-hours."]}}